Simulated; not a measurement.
{"formula": "MnGaSi", "space_group": "I4/mmm", "property": "relaxed structure and formation energy", "method": {"name": "r²SCAN", "program": "dft", "known_error": "On alloys and other crystals with few anions or none in our tests, it missed measured formation enthalpies by 0.05 eV per atom and volumes by 1.5% on average. Its competing phases and elements may have used one too. Put on one zero, their energies agreed within 0.13 meV per atom in nine of ten, but about one magnetic run in fifty ended in another state."}, "notes": ["A learned potential took the relaxation's first steps, and DFT finished it. No distortion of lower symmetry was looked for, except any that an order of spins or orbitals brings, so the crystal may be unstable against one.", "The hull is built from a list of measured and predicted phases of these elements, in the same method. Most of those were relaxed by a learned potential and then loosely by DFT, which in a few left the potential's cell as it was.", "In our tests the cohesive energies of 22 transition metals missed by 0.4 eV per atom on average, and a compound carries its elements' errors in proportion.", "The states at the Fermi level are averaged over about 0.1 eV.", "Our list of phases has no other structure of this formula, so none was compared."], "structure": {"cell": {"a": 2.94, "c": 18.331}, "sites": [["Mn", "4e", 0, 0, 0.1537], ["Ga", "4e", 0, 0, 0.4311], ["Si", "4e", 0, 0, 0.2884]], "relaxed_in": "r²SCAN", "before_relaxation": {"source": "a calculated one from the Alexandria database", "space_group": "I4/mmm", "cell": {"a": 2.96, "c": 18.655}, "sites": [["Mn", "4e", 0, 0, 0.1545], ["Ga", "4e", 0, 0, 0.4318], ["Si", "4e", 0, 0, 0.2882]]}}, "values": {"formation_energy_eV_per_atom": -0.107, "energy_above_hull_meV_per_atom": 122, "cohesive_energy_eV_per_atom": 3.69, "band_gap_eV": 0.0, "states_at_fermi_level_per_eV_per_atom": 0.42, "unenhanced_sommerfeld_coefficient_mJ_per_K2_per_mol_of_atoms": 0.98, "density_g_per_cm3": 6.4, "volume_Å3_per_atom": 13.21, "magnetic_order": "none", "dimensions_of_bonding": 3, "is_polar": false, "nearest_neighbours_Å": {"Mn–Si": 2.33, "Ga–Ga": 2.53}, "neighbours": {"Mn": "5 Si (4 at 2.33 and 1 at 2.47 Å), 4 Ga at 2.60 Å and 4 Mn at 2.94 Å", "Ga": "5 Ga (1 at 2.53 and 4 at 2.94 Å), 4 Mn at 2.60 Å and 1 Si at 2.62 Å", "Si": "5 Mn (4 at 2.33 and 1 at 2.47 Å), 4 Si at 2.51 Å and 1 Ga at 2.62 Å"}, "lowest_mixture_of_other_formulas": [{"formula": "MnGa4", "space_group": "Im-3m", "share_of_atoms": 0.417, "formation_energy_eV_per_atom": -0.14, "structure_is_from": "the Materials Project"}, {"formula": "Mn4Si7", "space_group": "C2/m", "share_of_atoms": 0.306, "formation_energy_eV_per_atom": -0.258, "structure_is_from": "our own calculations"}, {"formula": "MnSi", "space_group": "P2_13", "share_of_atoms": 0.278, "formation_energy_eV_per_atom": -0.332, "structure_is_from": "the Materials Project"}], "energy_above_that_mixture_meV_per_atom": 122}, "notes_on_the_results": {"notes": ["The formation energy is relative to antiferromagnetic δ-Mn (lower in r²SCAN than its usual form), α-Ga and diamond Si.", "This is the lowest state found from 15 collinear starts. With the two compared states relaxed and with the full k-points, the best magnetic state is antiferromagnetic, with moments of up to 2.3 μB, and lies 21 meV per Mn higher."]}, "run_times": {"relaxation_and_ground_state": ["The learned potential PET-OMat, first guess at the structure, which DFT may not use (6 atoms): 8 s on 4 vCPUs (Intel Xeon).", "r²SCAN single point, 21 runs: from 5 s (6 atoms, 128 k-points, spin-polarised) to 42 s (12 atoms, 400 k-points, spin-polarised, light settings) on 4 vCPUs (Intel Xeon), summing to 5.4 min.", "r²SCAN single point, 4 runs (spin-polarised): from 6 s (12 atoms, 324 k-points, light settings) to 24 s (24 atoms, 288 k-points, light settings) on 16 vCPUs (AMD EPYC), summing to 49 s.", "r²SCAN relaxation, 4 runs (spin-polarised): from 13 s (6 atoms, 484 k-points, 6 steps) to 44 s (12 atoms, 225 k-points, 8 steps) on 4 vCPUs, summing to 1.9 min.", "r²SCAN relaxation (12 atoms, 270 k-points, spin-polarised, 3 steps): 12 s on 16 vCPUs (AMD EPYC).", "r²SCAN single point with band energies (6 atoms, 675 k-points, bands at 245 k-points): 21 s on 4 vCPUs (AMD EPYC 7R43).", "Together these used 47 vCPU-minutes."]}}